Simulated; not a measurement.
{"material": "ZnO with Ga on 4.17% of the cation sites and compensating vacancies on 2.08% of the cation sites, stress-free", "series": ["ZnO with 2 X on cation sites and 1 cation vacancy, in a cell of 48 formula units, stress-free: the element X changes", "ZnO with 2n Ga on cation sites and n cation vacancies, in a cell of 48 formula units, stress-free: the number n changes"], "method": "Plane-wave PAW DFT in our DFT code, with static nuclei, in a neutral periodic cell of 48 formula units, Zn45Ga2O48. Structures were searched with the learned potential PET-MAD, which also proposed the steps, and relaxed on r²SCAN+rVV10's forces at the k-point (¼, ¼, ¼). Values in r²SCAN, PBEsol and LDA are each relaxed again in that functional, on its own lattice, and HSE06's are single points on the r²SCAN+rVV10 structures. Energies, gaps and charges are taken on four k-points that include Γ, after a search for lower electronic states, which also tries spin in the main method, and in the others if the gap is narrow. A gap is between the last filled and the first empty level there, a defect's included. The smooth cutoff is centred at 570 eV, or 510 eV in HSE06. The cell's size and c/a are free, and it keeps its hexagonal shape. The cations are in one fixed quasi-random arrangement. Coordinations are Hoppe's effective ones, with their weighted bond lengths. The dopants' and vacancies' sites aren't searched again in the reversed state, so it can differ in energy. Uniform reversal is a climbing elastic band on which the columns of atoms along c are held in step. The atoms are otherwise free. A barrier is its top over the starting state. That top wasn't tested for a second unstable direction, so a lower way may lie beside it. The polarisation is half the charge that a reversal moves along c, by Berry phases. Those phases, and the images' and the reversed state's energies, are at (¼, ¼, ¼). The steepest slope is the field along c at which the band's own path would run downhill throughout. Nothing is relaxed in a field, so it only estimates the intrinsic coercive field. Real films switch by nuclei and moving walls, at lower fields. The free path holds no atoms, and its barrier depends on the cell's size. It was searched with PET-MAD, on which its way between the saddles rests. The other methods have only the saddle that is highest in the main one.", "known_errors": ["The checks against measurements give mean differences, for r²SCAN+rVV10 unless another method is named. Our marks were set beforehand. A value's is in brackets, and changes between compositions or stresses have to be within 50% of their size, with 80% going the right way.", "The polarisation, against the remanent one of AlScN, AlBN, AlYN, AlGdN, GaScN and ZnMgO films: 7% off on 15 values (mark 10%); the changes are 37% off; 6 of 6 go the right way. This met our marks.", "The steepest slope of a uniform reversal's energy against its polarisation, in stress-free cells, against alloy films' coercive fields: 4.0 times as large on 9 values (mark 50%). This missed our marks. In clamped AlScN it's 6 times. Films switch by nuclei and moving walls.", "That slope's relative changes, against those of coercive fields: the changes are 39% off; 12 of 14 go the right way. This met our marks.", "Barriers have no measured values. Other dopants weren't checked, nor the effects of vacancies.", "VASP's r²SCAN+rVV10 differs by 1% on 6 barriers (of 228 meV per formula unit on average).", "In undoped crystals, on 24 barriers (of 409 meV per formula unit on average), the differences from the RPA are 3% for r²SCAN+rVV10, 4% for r²SCAN, 8% for PBEsol, 4% for LDA and 2% for HSE06.", "The free path is searched twice, the second time harder, and the lower sound one is kept. ", "Our DFT code warns that the Berry phases' mesh is coarse, but 2×2×4 k-points changed 7 polarisations by 0.2% at most.", "Another quasi-random arrangement of the dopants changed 12 uniform barriers by 4% on average, and 19 meV per formula unit at most."], "starting_state": {"r²SCAN+rVV10": {"a_A": 3.226, "c_A": 5.187, "c_over_a": 1.608, "mean_u": 0.3815, "least_and_most_buckling_of_a_column_A": [0.37, 0.68], "volume_per_cation_site_A3": 23.37, "by_element": {"Zn": {"coordination": 4.0, "bond_A": 1.965, "bader_charge_e": 1.29}, "Ga": {"coordination": 4.0, "bond_A": 1.858, "bader_charge_e": 1.91}, "O": {"coordination": 3.9, "bond_A": 1.959, "bader_charge_e": -1.29}}}, "gap_eV": {"r²SCAN+rVV10": 1.11, "HSE06": 2.4}}, "uniform_reversal": {"by the layered hexagonal structure": {"motion": "Each buckled layer flattens, and buckles the other way.", "barrier_meV_per_formula_unit": {"r²SCAN+rVV10": 92.6, "r²SCAN": 103.8, "PBEsol": 105.9, "LDA": 106.8, "HSE06": 115.9}, "polarisation_uC_per_cm2": {"r²SCAN+rVV10": 84.9, "r²SCAN": 84.4, "PBEsol": 85.1, "LDA": 87.7}, "steepest_slope_as_a_field_there_and_back_MV_per_cm": {"r²SCAN+rVV10": [16.6, 14.9], "r²SCAN": [17.9, 16.7], "PBEsol": [18.0, 16.9], "LDA": [18.5, 16.9]}, "reversed_state's_energy_meV_per_formula_unit": {"r²SCAN+rVV10": 0.2, "r²SCAN": 0.5, "PBEsol": 0.5, "LDA": 0.4}, "r²SCAN+rVV10": {"anions'_mean_travel_against_the_cations_A": 1.24, "effective_charge_of_an_anion_over_that_travel_e": -2.0, "images": {"charge_switched_uC_per_cm2": [0.0, 6.0, 13.9, 23.6, 37.2, 54.0, 73.0, 105.8, 128.9, 144.9, 156.0, 164.0, 169.8], "energy_meV_per_formula_unit": [0.0, 6.4, 23.6, 46.8, 71.6, 88.2, 93.0, 88.0, 70.7, 45.9, 22.3, 6.2, 0.2], "largest_force_left_eV_per_A": 0.03}}, "top": {"r²SCAN+rVV10": {"a_A": 3.402, "c_A": 4.461, "c_over_a": 1.311, "mean_u": 0.4865, "least_and_most_buckling_of_a_column_A": [0.0, 0.07], "volume_per_cation_site_A3": 22.36, "by_element": {"Zn": {"coordination": 4.3, "bond_A": 2.015, "bader_charge_e": 1.31}, "Ga": {"coordination": 4.4, "bond_A": 1.912, "bader_charge_e": 1.94}, "O": {"coordination": 4.2, "bond_A": 2.009, "bader_charge_e": -1.31}}}, "gap_eV": {"r²SCAN+rVV10": 1.31, "HSE06": 2.63}}}}, "lowest_free_path_found": {"search": "PET-MAD relaxed 10 paths, towards 1 reversed state. The one that was kept, by its r²SCAN+rVV10 top, began as the route by the layered hexagonal structure, taken by single columns. It has 20 high summits in PET-MAD, of which r²SCAN+rVV10 refined 1.", "barrier_meV_per_formula_unit": {"r²SCAN+rVV10": 53.7, "r²SCAN": 48.8, "PBEsol": 47.1, "LDA": 53.8, "HSE06": 42.4}, "r²SCAN+rVV10": {"barrier_eV_per_cell": 2.58, "barrier_over_the_lowest_uniform_one": 0.58, "columns_at_the_top": {"under a fifth of the way": 14, "on their way": 2, "over four fifths of the way": 8}}, "top": {"r²SCAN+rVV10": {"a_A": 3.248, "c_A": 5.217, "c_over_a": 1.606, "mean_u": 0.4686, "least_and_most_buckling_of_a_column_A": [-0.67, 0.69], "volume_per_cation_site_A3": 23.84, "by_element": {"Zn": {"coordination": 3.9, "bond_A": 1.963, "bader_charge_e": 1.29}, "Ga": {"coordination": 3.9, "bond_A": 1.855, "bader_charge_e": 1.91}, "O": {"coordination": 3.8, "bond_A": 1.956, "bader_charge_e": -1.29}}}, "gap_eV": {"r²SCAN+rVV10": 1.2, "HSE06": 2.51}}}, "changes": {"from": "ZnO, stress-free", "the barrier to uniform reversal by the layered hexagonal structure, in meV per formula unit": {"r²SCAN+rVV10": -15.0, "r²SCAN": -15.0, "PBEsol": -15.8, "LDA": -17.6, "HSE06": -15.3, "methods_agree_on_the_sign": "yes"}, "the barrier on the lowest free path found, in meV per formula unit": {"r²SCAN+rVV10": -13.2, "r²SCAN": -13.1, "PBEsol": -12.7, "LDA": -13.4, "HSE06": -13.3, "methods_agree_on_the_sign": "yes"}, "the polarisation that reverses by the layered hexagonal structure, in μC/cm²": {"r²SCAN+rVV10": -0.5, "r²SCAN": -0.5, "PBEsol": -0.5, "LDA": -0.6, "methods_agree_on_the_sign": "yes"}}, "r²SCAN+rVV10_structure_at_the_top_by_the_layered_hexagonal_structure": {"cell_A": [[10.207, 0.0, 0.0], [0.0, 11.786, 0.0], [0.0, 0.0, 8.923]], "fractional_positions": {"Zn": "0.9985 0.9999 0.9739; 0.1650 0.2511 0.9739; 0.9984 0.1670 0.2229; 0.1677 0.4184 0.2231; 0.9995 0.9999 0.4735; 0.1644 0.2501 0.4735; 0.9990 0.1667 0.7242; 0.1674 0.4178 0.7240; 0.0004 0.5014 0.9741; 0.1717 0.7479 0.9735; 0.0011 0.6684 0.2224; 0.1653 0.9160 0.2181; 0.0007 0.5022 0.4724; 0.1680 0.7514 0.4740; 0.0022 0.6679 0.7244; 0.1665 0.9169 0.7296; 0.3367 0.9982 0.9779; 0.5011 0.2496 0.9740; 0.3329 0.1677 0.2181; 0.4988 0.4173 0.2218; 0.4999 0.2480 0.4731; 0.3325 0.1667 0.7293; 0.4986 0.4160 0.7246; 0.3334 0.5040 0.9728; 0.4998 0.7491 0.9691; 0.3411 0.6694 0.2444; 0.5028 0.9081 0.2401; 0.3328 0.4987 0.4742; 0.3406 0.6698 0.7028; 0.5007 0.9105 0.7079; 0.6630 0.9977 0.9736; 0.8322 0.2507 0.9734; 0.6668 0.1648 0.2233; 0.8326 0.4186 0.2228; 0.6681 0.0009 0.4741; 0.8336 0.2509 0.4736; 0.6667 0.1655 0.7240; 0.8341 0.4179 0.7236; 0.6659 0.5016 0.9677; 0.8314 0.7479 0.9677; 0.8318 0.9150 0.2217; 0.6657 0.4967 0.4775; 0.8347 0.7500 0.4781; 0.6605 0.6690 0.7063; 0.8324 0.9160 0.7251", "Ga": "0.3325 0.0023 0.4707; 0.6644 0.6672 0.2371", "O": "0.9988 0.9992 0.2173; 0.1661 0.2499 0.2162; 0.9991 0.1660 0.4662; 0.1652 0.4146 0.4661; 0.9997 0.9995 0.7160; 0.1666 0.2496 0.7170; 0.9992 0.1663 0.9668; 0.1665 0.4168 0.9668; 0.9998 0.5012 0.2166; 0.1690 0.7511 0.2167; 0.0009 0.6690 0.4641; 0.1725 0.9222 0.4652; 0.0003 0.5013 0.7160; 0.1670 0.7524 0.7166; 0.0010 0.6685 0.9685; 0.1688 0.9191 0.9686; 0.3339 0.9991 0.2344; 0.5000 0.2496 0.2172; 0.3306 0.1624 0.4647; 0.4996 0.4137 0.4648; 0.3316 0.0010 0.6989; 0.4989 0.2486 0.7158; 0.3325 0.1642 0.9688; 0.5002 0.4155 0.9675; 0.3340 0.5012 0.2153; 0.5091 0.7457 0.2030; 0.3242 0.6615 0.4696; 0.4936 0.9325 0.4685; 0.3340 0.4994 0.7177; 0.5029 0.7500 0.7353; 0.3330 0.6666 0.9642; 0.4973 0.9188 0.9662; 0.6657 0.9981 0.2176; 0.8320 0.2512 0.2154; 0.6678 0.1678 0.4664; 0.8345 0.4164 0.4651; 0.6668 0.9991 0.7159; 0.8328 0.2508 0.7175; 0.6665 0.1654 0.9667; 0.8331 0.4174 0.9673; 0.6651 0.5064 0.2146; 0.8259 0.7465 0.2142; 0.6783 0.6597 0.4507; 0.8342 0.9160 0.4651; 0.6659 0.5012 0.7161; 0.8315 0.7483 0.7172; 0.6692 0.6648 0.9790; 0.8328 0.9159 0.9677"}}, "run_times": ["one route's r²SCAN+rVV10 relaxations and elastic bands in our DFT code, with starts and steps from PET-MAD (95 atoms): 544 s on 8 vCPUs (AMD EPYC 9755).", "a search for paths with PET-MAD, and its r²SCAN+rVV10 saddles in our DFT code, 2 runs (95 atoms): 2,276 to 5,631 s each on 16 vCPUs (AMD EPYC 9755).", "r²SCAN+rVV10 single points in our DFT code, with a search for lower electronic states and Bader charges (95 atoms): 647 s on 8 vCPUs (AMD EPYC 9755).", "the phases, bands and saddle relaxed again in r²SCAN, in our DFT code, with steps from PET-MAD (95 atoms): 504 s on 8 vCPUs (AMD EPYC 9755).", "r²SCAN single points in our DFT code, with a search for lower electronic states (95 atoms): 126 s on 8 vCPUs (AMD EPYC 9755).", "the phases, bands and saddle relaxed again in PBEsol, in our DFT code, with steps from PET-MAD (95 atoms): 461 s on 8 vCPUs (AMD EPYC 9755).", "PBEsol single points in our DFT code, with a search for lower electronic states (95 atoms): 299 s on 8 vCPUs (AMD EPYC 9755).", "the phases, bands and saddle relaxed again in LDA, in our DFT code, with steps from PET-MAD (95 atoms): 413 s on 8 vCPUs (AMD EPYC 9755).", "LDA single points in our DFT code, with a search for lower electronic states (95 atoms): 207 s on 8 vCPUs (AMD EPYC 9755).", "HSE06 single points in our DFT code, with a search for lower electronic states (95 atoms): 42 s on one H100.", "r²SCAN+rVV10 single points in our DFT code, with a search for lower electronic states and Berry phases (95 atoms): 300 s on 8 vCPUs (AMD EPYC 9755).", "r²SCAN single points in our DFT code, with a search for lower electronic states and Berry phases (95 atoms): 201 s on 8 vCPUs (AMD EPYC 9755).", "PBEsol single points in our DFT code, with a search for lower electronic states and Berry phases (95 atoms): 212 s on 8 vCPUs (AMD EPYC 9755).", "LDA single points in our DFT code, with a search for lower electronic states and Berry phases (95 atoms): 198 s on 8 vCPUs (AMD EPYC 9755)."]}